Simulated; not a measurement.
{"formula": "NiAl2GeO6", "space_group": "R3", "property": "electric field gradients and quadrupole couplings", "method": {"name": "r²SCAN+U (U = 2.4 eV on Ni)", "program": "our DFT code", "known_error": "In our tests on 74 crystals, none a known magnet or with a U, 83 quadrupole couplings lay typically 10% from the measured ones, but small ones can be far off, and in four salts with nearly degenerate d orbitals Fe's Mössbauer splittings were mostly 1.6 to 3 times too large."}, "notes": ["The gradients are for atoms at rest. Vzz is the tensor's principal value of largest size. A coupling is the size of eQVzz/h, for the isotope's tabulated quadrupole moment Q (Stone, IAEA, INDC(NDS)-0833, 2021). A site's number counts its element's sites in the structure's order.", "The gradient at Ni is less sure than the known error says. In our repeats of gradients over 0.3 × 10²¹ V/m² that passed our other checks, our DFT code's and VASP's sizes differed by over a quarter at 17 of 48 sites of Ni and 12 of 44 of Ir, against 4% of all others.", "The gradients are those of the magnetic state, whose order, uneven filling of the orbitals or slight distortion can give a site a gradient or an asymmetry that the structure's symmetry forbids. Where it makes a site's atoms differ, the largest is given. An NQR line leaves out the hyperfine field of that order, which would split it.", "The remaining notes are on the crystal's structure and ground state.", "In our tests on oxides of divalent Mn or Ni, the gap in r²SCAN with a U was mostly too narrow, by up to 1.8 eV.", "r²SCAN+U can choose the wrong magnetic order, or give one to a crystal that really has none."], "caution": "Some of these results are doubtful; see the notes after them.", "structure": {"cell": {"a": 4.86, "c": 13.235}, "sites": [["Ni", "3a", 0, 0, 0], ["Al", "3a", 0, 0, 0.2059], ["Al", "3a", 0, 0, 0.7067], ["Ge", "3a", 0, 0, 0.5058], ["O", "9b", 0.0178, 0.3467, 0.7765], ["O", "9b", 0.0537, 0.6948, 0.2709]], "relaxed_in": "r²SCAN+U (U = 2.4 eV on Ni)", "starting_structure": "a calculated one from the Alexandria database"}, "values": {"sites": {"Ni": {"Vzz_1e21_V_per_m2": 0.081, "asymmetry": 0.0, "isotope": "61Ni", "quadrupole_coupling_size_MHz": 0.319, "highest_NQR_line_MHz": 0.159}, "Al1": {"Vzz_1e21_V_per_m2": 0.9, "asymmetry": 0.0, "Vzz_axis": "along c", "isotope": "27Al", "quadrupole_coupling_size_MHz": 3.17, "highest_NQR_line_MHz": 0.952}, "Al2": {"Vzz_1e21_V_per_m2": 0.022, "asymmetry": 0.0, "Vzz_axis": "along c", "isotope": "27Al", "quadrupole_coupling_size_MHz": 0.077, "highest_NQR_line_MHz": 0.023}, "Ge": {"Vzz_1e21_V_per_m2": 1.28, "asymmetry": 0.0, "isotope": "73Ge", "quadrupole_coupling_size_MHz": 6.07, "highest_NQR_line_MHz": 1.01}, "O1": {"Vzz_1e21_V_per_m2": 7.07, "asymmetry": 0.82, "isotope": "17O", "quadrupole_coupling_size_MHz": 4.38, "highest_NQR_line_MHz": 1.19}, "O2": {"Vzz_1e21_V_per_m2": -4.5, "asymmetry": 0.83, "isotope": "17O", "quadrupole_coupling_size_MHz": 2.78, "highest_NQR_line_MHz": 0.757}}}, "ground_state": {"method": "r²SCAN+U", "program": "our DFT code", "energy_above_hull_meV_per_atom": 38, "magnetic_order": "antiferromagnetic", "kind_of_order_is_decided_in_this_method": false}, "notes_on_the_results": {"notes": ["By Löwdin's projections, Al1's p orbital along the axis of Vzz holds 0.43 electrons, and the two across it 0.43 each on average; Al2's p orbital along the axis of Vzz holds 0.42 electrons, and the two across it 0.44 each on average. These counts move charge from anions to cations, so they compare only between sites with like neighbours, and to about 0.03 electron. In our tests an imbalance of under 0.2 electron followed the gradient poorly.", "Where the asymmetry is near 1, Vzz's sign and axis say little.", "The remaining notes are on the crystal's structure and ground state.", "The magnetic order is undecided, since the lowest states are too close to rank with confidence.", "The gap depends on the order: in r²SCAN+U and on the same k-points, another state, with a net moment of 2.0 μB per formula unit, has a gap that is 0.21 eV narrower."]}, "run_times": {"this_property": ["Our DFT code, r²SCAN+U single point with electric field gradients (20 atoms, 256 k-points, spin-polarised): 35 s on 16 vCPUs (AMD EPYC).", "Our DFT code, r²SCAN+U single point (20 atoms, 256 k-points, spin-polarised): 36 s on 16 vCPUs (AMD EPYC).", "Together these used 19 vCPU-minutes."]}}